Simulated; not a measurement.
{"formula": "Hf2Mn", "space_group": "P-3m1", "property": "orbital make-up of the electronic states", "method": {"name": "r²SCAN, with Löwdin's projections of the states", "program": "our DFT code", "known_error": "In our tests on 61 crystals, our DFT code and VASP agreed within 0.05 eV on a centre and 1 point on a share nine times in ten, but another choice of orbitals often changes a share by 10 to 60% of itself, and typically moves a centre by 0.1 eV, or by 0.3 for an early metal's d and 0.7 for a metal's p."}, "notes": ["Our DFT code projects the states on free atoms' orbitals, made orthogonal by Löwdin's method, and our own script averages over energy, so counts and shares are approximate.", "A shell's centre is the mean energy of the middle 80% of its filled states, over all its element's atoms, and its marks are the means around their 10% and 90% points. Its count includes its share of the bonds, so a formally empty shell has one too.", "Energies are from the Fermi level, and states are counted down to −12 eV, or −17 for Hf 5d. A shell may have gaps between its marks, so its centre is a mean and needn't be a level. Weight in a distant band can pull a mark far out, and the centre too.", "Densities of states are of both spins, and are converged to about 5%, except beside narrow peaks and in dips. Those at the Fermi level are averaged over about 0.1 eV, so beside a steep edge they take in its tail.", "The rest of the states lies in shells that aren't named, such as most elements' outer s, or in no orbital, as between the atoms. Most metals' empty p shells aren't projected on, so their neighbours' counts and shares take in part of that weight.", "These states are calculated without spin–orbit coupling, which would split Hf 5d.", "The remaining notes are on the crystal's structure and ground state.", "r²SCAN can give a metal moments that are too large, or that the real one lacks, and can choose the wrong order.", "r²SCAN's large moments on Mn made several metals' volumes over 5% too large in our tests."], "caution": "The crystal's structure or ground state is in some doubt; see the notes after the results.", "values": {"filled_shells": {"Hf 5d": {"electrons_per_atom": 3.2, "centre_eV": -1.95, "lower_mark_eV": -3.9, "upper_mark_eV": -0.5}, "Mn 3d": {"electrons_per_atom": 5.5, "centre_eV": -3.02, "lower_mark_eV": -3.8, "upper_mark_eV": -1.1}}, "states_at_the_fermi_level_per_eV_per_atom": 0.38, "mean_states_per_eV_per_atom_in_ranges_from_the_fermi_level": {"−1.5 to 0 eV": 0.91, "−0.3 to 0 eV": 0.49, "0 to 0.3 eV": 0.91, "0 to 1.5 eV": 1.22}, "shares_at_the_fermi_level_percent": {"Hf 5d": 62, "Mn 3d": 23, "the rest": 15}, "states_at_the_fermi_level_per_eV_per_atom_of_its_element": {"Hf 5d": 0.36, "Mn 3d": 0.27}}, "structure": {"cell": {"a": 4.702, "c": 3.043}, "sites": [["Hf", "2d", "1/3", "2/3", 0.27], ["Mn", "1a", 0, 0, 0]], "relaxed_in": "r²SCAN", "starting_structure": "a guess, made by putting other elements into a known structure and scaling its cell"}, "ground_state": {"method": "r²SCAN", "program": "our DFT code", "energy_above_hull_meV_per_atom": 182, "magnetic_order": "antiferromagnetic"}, "notes_on_the_results": {"notes": ["Within 1.5 eV of the Fermi level the density of states, per eV and atom and averaged over about 0.1 eV, is highest (2.00) at +0.65 eV. It stays above half of that from +0.18 to +1.23 eV. Within 1.5 eV of the Fermi level it is lowest (0.35) at −0.05 eV.", "The remaining notes are on the crystal's structure and ground state.", "Another structure of this formula, one from the Materials Project in space group Fd-3m, lies 145 meV per atom below the crystal."]}, "run_times": {"this_property": ["Our DFT code, r²SCAN single point with density of states (6 atoms, 486 k-points, 2,816-point k-mesh for the density of states, spin-polarised): 37 s on 16 vCPUs (AMD EPYC)."]}}